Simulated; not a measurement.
{"material": "amorphous Zr₆₃Al₃₇ oxide", "nominal_atomic_percent": {"Al": 13.14, "O": 64.48, "Zr": 22.38}, "how_its_cells_were_made": "The learned potential PET-MAD-S 1.6 cooled 6 melts of about 101 atoms (starting temperature 3300 to 4000 K) at 72 to 88 K/ps, with its pressure corrected to DFT's, to 45% of their starting temperature, and then to 300 K in a few ps. VASP, in r²SCAN+rVV10 without spin, then relaxed each glass's atoms and volume at 0 K. Springs kept the hot anions from pairing. So fast a quench leaves more disorder than a real glass has, and the composition may really crystallise or unmix.", "cell": "Number 5 of 6. One cell's values scatter about the glass's.", "atoms_in_the_cell": {"Al": 14, "O": 67, "Zr": 23}, "structure": {"method": "A learned potential's quench, last relaxed in r²SCAN+rVV10 by our DFT code.", "cubic_cell_side_angstrom": 10.674, "positions_angstrom": {"Al": [[10.32, 1.57, 4.29], [3.69, 10.56, 3.82], [1.73, 8.68, 8.56], [8.76, 1.74, 2.12], [1.1, 9.46, 5.5], [8.17, 5.75, 2.65], [0.42, 5.7, 9.19], [3.28, 5.93, 8.1], [6.0, 4.4, 9.54], [4.48, 1.46, 5.78], [8.8, 4.25, 8.97], [6.18, 9.09, 2.55], [4.15, 10.35, 0.92], [1.3, 0.15, 2.51]], "O": [[8.61, 8.84, 6.63], [9.58, 4.92, 3.43], [0.8, 0.68, 0.86], [4.32, 5.29, 9.44], [6.15, 4.25, 7.76], [4.75, 1.81, 7.53], [6.4, 8.41, 9.53], [1.78, 4.91, 8.38], [8.84, 8.61, 1.15], [0.97, 8.9, 10.18], [8.42, 7.23, 3.5], [2.94, 2.41, 5.57], [3.09, 0.31, 2.13], [3.49, 4.74, 6.71], [7.5, 3.29, 9.65], [7.19, 4.21, 5.28], [1.2, 1.78, 3.39], [9.89, 2.94, 1.39], [8.91, 8.93, 9.25], [4.51, 1.58, 3.86], [0.58, 9.55, 7.29], [1.0, 6.58, 2.6], [10.37, 4.08, 9.75], [6.73, 0.74, 8.92], [3.45, 6.81, 4.07], [5.86, 10.37, 1.4], [10.62, 2.72, 5.72], [0.9, 6.12, 0.14], [8.9, 5.88, 1.05], [3.03, 7.41, 9.17], [0.63, 9.13, 1.98], [1.7, 3.76, 1.47], [2.87, 10.02, 8.41], [7.0, 2.2, 2.05], [8.74, 2.42, 3.93], [4.47, 0.74, 10.29], [8.8, 3.51, 7.38], [3.65, 8.72, 0.65], [8.42, 0.77, 7.15], [8.43, 0.74, 0.6], [3.63, 6.2, 1.14], [8.43, 6.33, 6.05], [6.56, 5.94, 10.22], [1.84, 4.48, 4.42], [9.79, 0.34, 2.88], [10.28, 0.9, 9.31], [6.11, 8.99, 6.53], [0.25, 5.54, 6.09], [2.51, 2.56, 10.08], [6.26, 1.85, 5.61], [0.68, 7.21, 8.28], [4.19, 3.92, 2.19], [10.61, 0.18, 5.34], [4.76, 4.25, 4.44], [10.63, 8.12, 4.86], [6.68, 4.89, 2.76], [3.93, 10.44, 5.66], [1.98, 9.95, 4.03], [5.2, 3.19, 10.57], [4.8, 9.16, 3.65], [2.23, 8.04, 5.98], [9.15, 6.06, 8.87], [4.56, 6.87, 7.11], [5.82, 6.83, 4.8], [1.46, 2.04, 7.79], [7.54, 9.46, 3.68], [5.97, 7.47, 1.76]], "Zr": [[9.52, 8.9, 3.06], [7.43, 7.99, 5.21], [6.36, 2.96, 3.82], [2.85, 3.0, 3.54], [7.0, 2.25, 7.48], [1.71, 3.73, 6.56], [6.44, 1.44, 0.19], [10.44, 0.91, 7.24], [7.34, 9.67, 8.06], [3.42, 4.14, 0.35], [10.67, 4.87, 1.66], [9.99, 10.06, 0.08], [9.17, 4.3, 5.4], [3.3, 1.18, 8.7], [4.83, 7.27, 10.32], [0.55, 2.32, 10.5], [9.99, 7.39, 6.87], [1.83, 7.72, 0.95], [4.27, 8.33, 5.62], [8.1, 7.3, 10.35], [5.41, 5.19, 6.13], [1.52, 6.5, 4.53], [4.88, 5.9, 2.86]]}}, "density": {"method": "The volume that VASP's r²SCAN+rVV10 gave after the learned potential's quench.", "known_error": "It was 4% from the measured density (root mean square) in 45 oxide glasses and dense films.", "g_per_cm3": 4.84}, "thermal_conductivity": {"method": "Calculated by the harmonic theory of Allen and Feldman, in r²SCAN+rVV10 without spin, by our plane-wave PAW DFT code. That relaxed the cell's atoms again at its volume, to 0.003 eV/Å, and found its force constants by perturbation theory, at 500 eV and Γ. They were interpolated to 4×4×4 wavevectors, with the long-ranged forces of the Born charges. A mode's diffusivity sums its couplings to the others by the heat flux, and we gave that sum's delta function a Gaussian's standard deviation of 1.2 meV, which is four spacings of the lower half of the modes. The modes have Bose–Einstein statistics, and the structure is frozen at every temperature. Anharmonicity, the long free paths of sound waves, any electrons' heat and a film's interfaces are left out.", "known_error": "It usually reads low, and it failed its check on films. For about 55 bulk oxide glasses at room temperature, it gave a median 0.8 of the measured value, and 0.65 to 1.1 for eight in ten. About a quarter of those were measured as diffusivities, which we multiplied by our own heat capacities. For 19 oxide and nitride films the median was 0.8 too, but that range was 0.5 to 1.6, and it predicted the changes between one laboratory's films no better than assuming none. In–Zn and In–Ga–Zn oxides read 0.45 to 0.75, and no oxide of Hf or Zr could be checked. Other temperatures are nearly unchecked, and the cold values can be much lower still, as Si₃N₄'s was at 100 K.", "at_300_k_w_per_m_k": 1.14, "along_x_y_and_z_at_300_k_w_per_m_k": [1.18, 1.09, 1.16], "by_temperature_w_per_m_k": {"100 K": 0.504, "150 K": 0.745, "200 K": 0.923, "250 K": 1.05, "300 K": 1.14, "400 K": 1.26, "500 K": 1.32, "600 K": 1.36}}, "dielectric_response": {"method": "Perturbation theory in r²SCAN+rVV10 by our DFT code, on a shifted 2×2×2 mesh, with the ions' part from the harmonic modes at Γ. One soft mode can dominate that part in a cell.", "known_error": "These weren't themselves checked against measurements. In 356 oxide cells both constants were a median 2% above those of a method in VASP, whose static constant erred by about 25% against measured oxides. That one was 1.6 to 1.8 times too high for five of nine films with much La or Zr, and only 0.4 to 0.6 of the four highest measured constants, those of Nb₂O₅, SrTa₂O₆, LaLuO₃ and a bismuth borate.", "electronic_dielectric_constant": 4.15, "static_dielectric_constant": 19.4, "mean_born_charges_e": {"Al": 2.99, "O": -2.35, "Zr": 5.04}}, "run_times": ["r²SCAN+rVV10 relaxation, perturbation theory with a field and Allen–Feldman sums in our DFT code (104 atoms): 569 s on 16 vCPUs (AMD EPYC)."]}